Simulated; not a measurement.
{"subject": "A step of wet etching: the Si–Sn bond of SiF₃–SnH₃, attacked in water by peracetic acid, as an oxidant, with 3 further water molecules", "context": "The cluster is a free molecule that stands for one site of SiGeSn, with no lattice to hold it. The etchant is met in mixtures of HF, H₂O₂ and acetic acid. Clusters and etchants are crossed systematically, so this needn't be a workable etch, and one step's rate isn't a film's etch rate.", "cluster_smiles": "F[Si:1](F)(F)[SnH3:2]", "etchant_smiles": "[OH:3][O:4]C(C)=O", "numbered_atoms": "1 is the centre, 2 leaves it, and 3 or an atom like it attacks, and parts from 4. Protons on N, O, S and halogens are free to move, so the names are of the starting forms.", "total_charge": 0, "method": {"search": "A learned potential (OrbMol-v2), with a correction for the solvent that we fitted to DFT, searched at random for the complexes, intermediates and saddles, with protons passing directly or by way of the other molecules. It kept only paths on which the named etchant breaks the named bond, though a water may bind the centre too, and which leave the cluster's other bonds whole. So an attack by another of the molecules, on another bond or on a capping group may be faster. Most of that search ran on a quicker network that we taught to copy the potential, which then refined the lowest. All structures are closed shells, so no path by way of radicals, or of the solid's own electrons and holes, was searched.", "structures_and_vibrations": "B3LYP-D4 in PySCF, in a C-PCM continuum of water with SMD's radii (but at least 2 Å for metals), then converged the lowest candidates, followed each saddle downhill to both its ends by relaxations in short steps, and gave the vibrations, by differences of its forces. Its basis is def2-SVP on H to F, and def2-TZVP on heavier atoms without the main groups' f functions, with diffuse functions on N, chalcogens and halogens. Every structure, vibration and energy here is from DFT or beyond. ", "energies": "Final energies are single points by PySCF, in the def2-TZVPD basis with density fitting, in SMD's continuum of water at 25 °C, with SMD18's radii for Br and I and at least 2 Å for each metal. Elements past Kr have def2's scalar-relativistic core potentials, and there is no other relativity, no spin–orbit coupling and no counterpoise correction. The second continuum is C-PCM, with 1.2 times the van der Waals radii (1.32 Å for H, and at least 2.4 Å for metals) and no surface tensions. The values in a vacuum are on the same structures. There most ions with two or more negative charges don't bind their last electrons, which only the basis holds in. CCSD(T) is a composite estimate of its basis limit in a vacuum, with ωB97M-V's solvation energy added: Hartree–Fock in quadruple zeta, MP2's correlation extrapolated from triple and quadruple zeta (both by PySCF), and Psi4's DLPNO-CCSD(T) less its local MP2 in triple zeta, with its normal cut-offs, but for a tight one on pairs and looser ones on triples. The bases are jun-cc-pV(n+d)Z for H, B to F and Al to Cl, cc-pwCVnZ for the d block, and aug-cc-pwCVnZ less its highest diffuse shell for the heavier p block, with core potentials from Cu on. The d block's outer cores and the heavier p block's d shells are correlated, and other cores are frozen. On 14 small reactions of ours, the local approximation was 0.014 eV (0.6% of their mean size) from canonical CCSD(T) on average, and at most 0.04 eV (3%), and bound every complex a little too weakly.", "charges_and_bond_orders": "Charges, Wiberg's bond orders (both in intrinsic atomic orbitals) and frontier levels are ωB97M-V's in SMD. Atoms are numbered by their lines in that point's own structure, and angles are in degrees.", "free_energies": "A free energy adds to each method's energy the zero-point and thermal terms of a rigid rotor and harmonic oscillator, with Grimme's free-rotor entropy for soft modes, at 1 mol/L. Each state is the lowest arrangement that was found for it, with no symmetry number or entropy of conformers, so values are for one bond. Changes of conformer and of hydrogen bonds, the moves of protons away from an intermediate's centre or within the reactants' and products' complexes, and a metal's uptake of water are all taken to be fast.", "barriers_and_rates": "The barrier is the largest rise in free energy along the path, from the separate reactants, their complex, or any intermediate that is reached before that rise's top. B3LYP-D4, with estimated thermal terms, judges which minima off the path are so reached. But where such a minimum seemed deep enough to raise the barrier, and its way in lay within about 30 kJ/mol of that top, ωB97M-V at 25 °C settles it for all methods. Every method's barrier is along the path that is lowest by ωB97M-V, which needn't be its own lowest. Rates are Eyring's, with no tunnelling or recrossing. The continuum is that of pure water at 25 °C at every temperature, which is a rough stand-in for a hot or concentrated bath, and its own entropy is counted in the energy. Bringing molecules together costs a gas's entropy here, so a barrier from the separate reactants probably grows too fast with temperature, by roughly 15 kJ/mol in 100 K, and these rates give no reliable activation energy."}, "known_errors": "These calculations missed their check against measurements, in every method. On 31 measured rates of molecules in water, ωB97M-V's barriers are 13 kJ/mol (17%) off on average, which is over a hundredfold in rate. It orders 49 of 53 clearly different pairs of molecules' rates rightly, but its differences are about as far off as the measured ones are large. Against 19 etch rates of Si, Ge and their compounds, each taken as one site's barrier, it's 27 kJ/mol (30%) off, and orders only 16 of 21 clear pairs rightly, so it doesn't predict selectivities. Its 22 activation energies are 30 kJ/mol (51%) too low on average. No molecule tested an oxidation, fluoride's attack on Si, or any bond of Si or Ge but Si–O, and nothing tested HfO₂, ZrO₂, a low-k film or any III–V compound but AlN. In our oxidations by peroxides, ωB97M-V is on average 14 kJ/mol (about 12% of the barrier) above CCSD(T) at 100 highest saddles whose O–O is over 1.7 Å, by up to 49, but on average level with it at 292 shorter ones. So a barrier with a long O–O is probably too high, and its choice between two mechanisms with unlike O–O lengths is unreliable. The products' complex is the lowest oxidised form that was found, which may lie further steps beyond the last saddle. In our own tests, three new searches in place of the one, with an earlier and less thorough way of following them up, moved 102 barriers by 4 kJ/mol (6%) on average, 13 of them by over 10, and by at most 26. Converging and vibrating the structures again in a triple-zeta basis on every atom moved 21 smaller cases' barriers by 1.2 kJ/mol (1.4%) on average, and by at most 4. The forces leave out the grid's response. Adding it, on a finer grid, moved 34 structures' free energies by 0.3 kJ/mol on average (0.4% of a typical barrier), and by at most 3.", "separate_reactants": {"about": "The zero of every level is the cluster alone at 1 mol/L, and the etchant together with its waters at 1 mol/L, each in the continuum.", "cluster": {"centre": "Si2", "centre's_charge": 1.6, "centre's_neighbours": [{"atoms": "Si2–Sn5", "group": "SnH₃, which leaves", "length_ang": 2.579, "bond_order": 0.9, "charge": 0.53}, {"atoms": "Si2–F1", "group": "F", "length_ang": 1.61, "bond_order": 0.64, "charge": -0.58, "hydrogen_bonds_accepted": 0, "angle_from_the_leaving_atom": 114}, {"atoms": "Si2–F3", "group": "F", "length_ang": 1.61, "bond_order": 0.64, "charge": -0.58, "hydrogen_bonds_accepted": 0, "angle_from_the_leaving_atom": 114}, {"atoms": "Si2–F4", "group": "F", "length_ang": 1.61, "bond_order": 0.64, "charge": -0.58, "hydrogen_bonds_accepted": 0, "angle_from_the_leaving_atom": 114}], "highest_filled_eV": -10.569, "lowest_empty_eV": 0.717}, "etchant_with_its_waters": {"molecules": "C₂H₄O₃ + 3 H₂O", "highest_filled_eV": -11.032}}, "mechanism": "oxidation in several steps", "lowest_path_found": [{"point": "the reactants' complex", "molecules": "SiSnH₃F₃ + C₂H₄O₃ + 3 H₂O", "free_energy_at_25_C_kJ_per_mol": {"ωB97M-V": 27.2, "PBE0-D3(BJ)": 31.4, "r²SCAN-D4": 26.9, "LC-ωPBE-D3(BJ)": 29.5, "ωB97M-V in C-PCM": 34.6}, "energy_without_thermal_terms_by_ωB97M-V_kJ_per_mol": -29.4, "centre": "Si2", "centre's_charge": 1.58, "centre's_neighbours": [{"atoms": "Si2–Sn5", "group": "SnH₃, which leaves", "length_ang": 2.568, "bond_order": 0.91, "charge": 0.5}, {"atoms": "Si2–F1", "group": "F", "length_ang": 1.623, "bond_order": 0.62, "charge": -0.59, "hydrogen_bonds_accepted": 0, "angle_from_the_leaving_atom": 109}, {"atoms": "Si2–F3", "group": "F", "length_ang": 1.611, "bond_order": 0.64, "charge": -0.58, "hydrogen_bonds_accepted": 0, "angle_from_the_leaving_atom": 117}, {"atoms": "Si2–F4", "group": "F", "length_ang": 1.607, "bond_order": 0.64, "charge": -0.57, "hydrogen_bonds_accepted": 0, "angle_from_the_leaving_atom": 119}]}, {"point": "saddle 1", "what": "Between the two ends of its descents, Si2–O6 forms, H17 moves from O6 to O11 and H22 moves from O11 to O13.", "unstable_mode_per_cm": "156i", "that_mode_mostly_changes": ["O11–H17", "Si2–O6", "O6–H17"], "free_energy_at_25_C_kJ_per_mol": {"ωB97M-V": 36.7, "PBE0-D3(BJ)": 34.3, "r²SCAN-D4": 25.9, "LC-ωPBE-D3(BJ)": 37.4, "ωB97M-V in C-PCM": 45.5}, "energy_without_thermal_terms_by_ωB97M-V_kJ_per_mol": -16.6, "centre": "Si2", "centre's_charge": 1.57, "centre's_neighbours": [{"atoms": "Si2–Sn5", "group": "SnH₃, which leaves", "length_ang": 2.587, "bond_order": 0.88, "charge": 0.48}, {"atoms": "Si2–F1", "group": "F", "length_ang": 1.622, "bond_order": 0.62, "charge": -0.59, "hydrogen_bonds_accepted": 0, "angle_from_the_leaving_atom": 124}, {"atoms": "Si2–F3", "group": "F", "length_ang": 1.621, "bond_order": 0.62, "charge": -0.59, "hydrogen_bonds_accepted": 0, "angle_from_the_leaving_atom": 123}, {"atoms": "Si2–F4", "group": "F", "length_ang": 1.655, "bond_order": 0.56, "charge": -0.62, "hydrogen_bonds_accepted": 0, "angle_from_the_leaving_atom": 97}, {"atoms": "Si2–O6", "group": "OH(O)", "length_ang": 2.119, "bond_order": 0.28, "charge": -0.4, "hydrogen_bonds_accepted": 0, "angle_from_the_leaving_atom": 84}], "other_changing_bonds": [{"atoms": "O6–H17", "length_ang": 1.116, "bond_order": 0.52}, {"atoms": "O11–H17", "length_ang": 1.327, "bond_order": 0.32}]}, {"point": "intermediate 1", "what": "an adduct", "molecules": "SiSnC₂H₆O₃F₃⁻ + H₃O⁺ + 2 H₂O", "free_energy_at_25_C_kJ_per_mol": {"ωB97M-V": 24.8, "PBE0-D3(BJ)": 19.1, "r²SCAN-D4": 4.4, "LC-ωPBE-D3(BJ)": 26.9, "ωB97M-V in C-PCM": 35.1}, "energy_without_thermal_terms_by_ωB97M-V_kJ_per_mol": -34.6, "centre": "Si2", "centre's_charge": 1.62, "centre's_neighbours": [{"atoms": "Si2–Sn5", "group": "SnH₃, which leaves", "length_ang": 2.61, "bond_order": 0.83, "charge": 0.4}, {"atoms": "Si2–F1", "group": "F", "length_ang": 1.639, "bond_order": 0.59, "charge": -0.6, "hydrogen_bonds_accepted": 0, "angle_from_the_leaving_atom": 126}, {"atoms": "Si2–F3", "group": "F", "length_ang": 1.64, "bond_order": 0.59, "charge": -0.6, "hydrogen_bonds_accepted": 0, "angle_from_the_leaving_atom": 126}, {"atoms": "Si2–F4", "group": "F", "length_ang": 1.688, "bond_order": 0.52, "charge": -0.63, "hydrogen_bonds_accepted": 0, "angle_from_the_leaving_atom": 90}, {"atoms": "Si2–O6", "group": "O(O)", "length_ang": 1.798, "bond_order": 0.52, "charge": -0.52, "hydrogen_bonds_accepted": 1, "angle_from_the_leaving_atom": 83}]}, {"point": "saddle 2", "what": "Between the two ends of its descents, Sn5–O6 forms, Si2–Sn5 breaks, O6–O7 breaks, H23 moves from O12 to O10 and H25 moves from O13 to O12.", "unstable_mode_per_cm": "387i", "that_mode_mostly_changes": ["O6–O7", "Sn5–O6"], "free_energy_at_25_C_kJ_per_mol": {"ωB97M-V": 41.0, "PBE0-D3(BJ)": 27.1, "r²SCAN-D4": -3.2, "LC-ωPBE-D3(BJ)": 54.6, "ωB97M-V in C-PCM": 56.7}, "energy_without_thermal_terms_by_ωB97M-V_kJ_per_mol": -17.4, "centre": "Si2", "centre's_charge": 1.68, "centre's_neighbours": [{"atoms": "Si2–Sn5", "group": "SnH₃, which leaves", "length_ang": 2.66, "bond_order": 0.71, "charge": 0.42}, {"atoms": "Si2–F1", "group": "F", "length_ang": 1.673, "bond_order": 0.53, "charge": -0.62, "hydrogen_bonds_accepted": 0, "angle_from_the_leaving_atom": 88}, {"atoms": "Si2–F3", "group": "F", "length_ang": 1.652, "bond_order": 0.57, "charge": -0.58, "hydrogen_bonds_accepted": 1, "angle_from_the_leaving_atom": 134}, {"atoms": "Si2–F4", "group": "F", "length_ang": 1.631, "bond_order": 0.6, "charge": -0.6, "hydrogen_bonds_accepted": 0, "angle_from_the_leaving_atom": 121}, {"atoms": "Si2–O6", "group": "O(O)", "length_ang": 1.715, "bond_order": 0.64, "charge": -0.56, "hydrogen_bonds_accepted": 0, "angle_from_the_leaving_atom": 75}], "other_changing_bonds": [{"atoms": "Sn5–O6", "length_ang": 2.778, "bond_order": 0.14}, {"atoms": "O6–O7", "length_ang": 1.603, "bond_order": 0.76}, {"atoms": "O12–H25", "length_ang": 1.419, "bond_order": 0.25}, {"atoms": "O13–H25", "length_ang": 1.069, "bond_order": 0.58}]}, {"point": "the products' complex", "molecules": "SiSnH₅O₂F₃ + C₂H₄O₂ + 2 H₂O", "free_energy_at_25_C_kJ_per_mol": {"ωB97M-V": -469.1, "PBE0-D3(BJ)": -450.6, "r²SCAN-D4": -464.2, "LC-ωPBE-D3(BJ)": -466.7, "ωB97M-V in C-PCM": -466.7}, "energy_without_thermal_terms_by_ωB97M-V_kJ_per_mol": -530.2, "centre": "Si2", "centre's_charge": 2.09, "centre's_neighbours": [{"atoms": "Si2–Sn5", "group": "SnH₃(O)(O), which leaves", "length_ang": 3.487, "bond_order": 0, "charge": 1.03}, {"atoms": "Si2–F1", "group": "F", "length_ang": 1.6, "bond_order": 0.64, "charge": -0.58, "hydrogen_bonds_accepted": 0}, {"atoms": "Si2–F3", "group": "F", "length_ang": 1.598, "bond_order": 0.64, "charge": -0.58, "hydrogen_bonds_accepted": 0}, {"atoms": "Si2–F4", "group": "F", "length_ang": 1.6, "bond_order": 0.63, "charge": -0.58, "hydrogen_bonds_accepted": 0}, {"atoms": "Si2–O6", "group": "O(Sn)", "length_ang": 1.564, "bond_order": 0.95, "charge": -1.05, "hydrogen_bonds_accepted": 1}], "imaginary_modes_counted_as_real_per_cm": ["28i"]}], "barrier": {"at_25_C_kJ_per_mol": {"ωB97M-V": 41.0, "PBE0-D3(BJ)": 34.3, "r²SCAN-D4": 26.9, "LC-ωPBE-D3(BJ)": 54.6, "ωB97M-V in C-PCM": 56.7}, "range_over_the_methods_kJ_per_mol": 29.8, "that_range_as_percent_of_ωB97M-V's_barrier": 73, "by_ωB97M-V_it_runs": "from the separate reactants to saddle 2", "its_parts_by_ωB97M-V_kJ_per_mol": {"energy_in_a_vacuum": 21.1, "the_continuum": -38.5, "zero_point_energy": 1.5, "thermal_enthalpy": -1.6, "minus_T_times_entropy": 58.6}, "the_same_rise_by_the_structures'_B3LYP-D4_kJ_per_mol": 24.0}, "rates": [{"celsius": 25, "barrier_by_ωB97M-V_kJ_per_mol": 41.0, "log10_of_the_rate_per_second_with_1_mol_per_L_of_etchant": {"ωB97M-V": 5.6, "PBE0-D3(BJ)": 6.8, "r²SCAN-D4": 8.1, "LC-ωPBE-D3(BJ)": 3.2, "ωB97M-V in C-PCM": 2.9}, "log10_of_the_dilute_rate_constant_from_the_separate_reactants_by_ωB97M-V_L_per_mol_s": 5.6}, {"celsius": 80, "barrier_by_ωB97M-V_kJ_per_mol": 52.1, "log10_of_the_rate_per_second_with_1_mol_per_L_of_etchant": {"ωB97M-V": 5.2, "PBE0-D3(BJ)": 6.2, "r²SCAN-D4": 7.5, "LC-ωPBE-D3(BJ)": 3.1, "ωB97M-V in C-PCM": 2.8}}], "net_reaction": {"about": "That bond's reaction with the neutral reagent, between separate molecules in the continuum with no explicit water, each at 1 mol/L but for water, which is pure. The path's own products may differ from these, as by taking up water. Against eight measured equilibria, ωB97M-V's net reactions are 28 kJ/mol (109%) too favourable for the four in which HF replaces a borate's OH, and 6 (47%) off on average for the rest.", "smiles": "CC(=O)OO + F[Si](F)(F)[SnH3] >> CC(=O)O + F[Si](F)(F)[O][SnH3]", "free_energy_at_25_C_kJ_per_mol": {"ωB97M-V": -476.0, "PBE0-D3(BJ)": -455.5, "r²SCAN-D4": -464.8, "LC-ωPBE-D3(BJ)": -473.0, "CCSD(T)": -489.9, "ωB97M-V in C-PCM": -470.3}, "energy_without_thermal_terms_by_ωB97M-V_kJ_per_mol": -482.2}, "other_saddles_or_held_points": {"about": "These are the structures' own B3LYP-D4 energies, with no thermal terms, above the reactants' complex. None is on the paths above.", "list": [{"between": ["the reactants' complex", "an adduct"], "is_a_saddle": true, "energy_kJ_per_mol": 10.9, "changing_bonds_ang": ["Si–O 2.31"]}]}, "starts_in_the_search": 7127, "series": ["MF₃–M′H₃, in which what changes is the elements M and M′", "SiF₃–SnH₃ with each etchant"], "structures_ang": {"the separate cluster": ["F 1.428 -1.895 -0.306", "Si 1.180 -0.327 -0.040", "F 2.034 0.405 -1.192", "F 2.000 -0.024 1.311", "Sn -1.304 0.361 0.045", "H -2.051 -0.319 -1.328", "H -1.344 2.065 0.016", "H -1.942 -0.267 1.495"], "the reactants' complex": ["F -1.894 -0.063 -3.302", "Si -1.604 0.548 -1.826", "F -2.224 2.029 -1.965", "F -0.007 0.725 -1.870", "Sn -2.644 -1.008 -0.068", "O 1.963 -0.574 1.866", "O 1.536 -1.392 0.772", "C 2.038 -0.993 -0.416", "C 1.644 -1.963 -1.489", "O 2.726 -0.002 -0.555", "O -0.351 0.207 2.783", "O 1.653 2.499 0.291", "O -0.940 1.706 0.602", "H -3.670 -2.096 -0.902", "H -3.546 -0.055 1.022", "H -1.398 -1.853 0.725", "H -1.507 2.474 0.765", "H 1.769 -1.489 -2.469", "H 0.608 -2.300 -1.349", "H 2.303 -2.844 -1.422", "H -0.678 0.753 2.021", "H -0.955 -0.550 2.828", "H 2.111 1.652 0.108", "H 2.027 2.805 1.132", "H 1.064 -0.287 2.246", "H -0.026 2.070 0.472"], "saddle 1": ["F -0.231 -3.205 0.045", "Si 0.690 -2.305 -0.942", "F -0.190 -1.824 -2.215", "F 1.412 -3.582 -1.709", "Sn 2.857 -1.110 -0.190", "O -0.262 -0.655 -0.015", "O -1.693 -0.667 -0.127", "C -2.161 0.341 -0.904", "C -3.642 0.208 -1.080", "O -1.456 1.197 -1.391", "O 0.046 -0.109 2.345", "O 0.933 2.419 -0.567", "O 0.597 2.459 2.137", "H 4.182 -2.119 -0.585", "H 2.845 -0.801 1.491", "H 3.013 0.373 -1.034", "H -0.108 -0.437 1.068", "H -3.820 -0.225 -2.078", "H -4.094 1.209 -1.048", "H -4.089 -0.447 -0.323", "H 0.834 -0.576 2.671", "H 0.289 0.869 2.346", "H 0.155 1.894 -0.857", "H 1.695 1.849 -0.760", "H 0.772 2.507 1.161", "H 1.424 2.736 2.561"], "intermediate 1": ["F -0.268 -3.328 -0.235", "Si 0.613 -2.188 -1.016", "F -0.151 -1.816 -2.419", "F 1.569 -3.352 -1.780", "Sn 2.755 -1.023 -0.084", "O -0.211 -0.842 -0.154", "O -1.675 -0.853 -0.285", "C -2.154 0.243 -0.887", "C -3.648 0.176 -1.013", "O -1.465 1.167 -1.282", "O -0.149 0.044 2.427", "O 0.880 2.344 -0.553", "O 0.853 2.292 1.943", "H 4.132 -2.030 -0.314", "H 2.703 -0.610 1.581", "H 3.085 0.439 -0.939", "H -0.118 -0.387 1.537", "H -3.899 0.194 -2.085", "H -4.075 1.076 -0.547", "H -4.064 -0.726 -0.549", "H 0.426 -0.494 2.994", "H 0.459 1.348 2.200", "H 0.090 1.822 -0.838", "H 1.650 1.837 -0.864", "H 0.895 2.330 0.882", "H 1.766 2.335 2.280"], "saddle 2": ["F 3.033 -0.791 -0.889", "Si 1.458 -1.267 -0.590", "F 0.858 -0.203 -1.701", "F 1.580 -2.681 -1.393", "Sn 2.007 -1.092 2.007", "O -0.045 -1.542 0.189", "O -1.253 -1.916 -0.795", "C -2.139 -0.946 -0.910", "C -3.215 -1.294 -1.907", "O -2.101 0.123 -0.312", "O 1.092 2.549 -1.365", "O -0.961 1.227 1.859", "O 1.052 2.517 1.171", "H 3.125 -2.342 2.401", "H 0.732 -1.152 3.156", "H 2.825 0.411 2.257", "H 0.957 1.621 -1.643", "H -4.187 -0.969 -1.510", "H -3.232 -2.366 -2.142", "H -3.008 -0.727 -2.829", "H 0.337 3.041 -1.726", "H 1.847 2.034 1.468", "H -1.305 0.723 1.076", "H -0.728 0.556 2.521", "H 0.202 1.945 1.476", "H 1.071 2.541 0.131"], "the products' complex": ["F 3.212 0.379 4.016", "Si 1.660 0.524 3.656", "F 1.189 1.846 4.421", "F 0.959 -0.680 4.442", "Sn 1.335 -0.932 0.504", "O 1.350 0.561 2.124", "O -0.784 0.951 -1.769", "C -1.805 0.845 -1.087", "C -2.942 -0.067 -1.440", "O -1.967 1.505 0.041", "O 1.237 -2.526 -1.292", "O -0.005 -1.222 -3.265", "O 0.146 2.715 0.957", "H 2.032 0.168 -0.579", "H -0.342 -1.140 0.588", "H 2.342 -2.032 1.321", "H 0.782 -2.101 -2.077", "H -2.971 -0.242 -2.523", "H -3.899 0.331 -1.080", "H -2.760 -1.032 -0.936", "H 2.113 -2.800 -1.609", "H 0.745 3.053 0.274", "H -0.796 -1.674 -3.597", "H -0.344 -0.420 -2.799", "H 0.642 1.979 1.397", "H -1.126 2.011 0.313"]}, "run_times": ["search by a learned potential (OrbMol-v2) plus a model of solvation (26 atoms): 621 s on 32 vCPUs (AMD EPYC).", "convergence of saddles, with the descents to their ends, by B3LYP-D4 in C-PCM water, in PySCF, 6 runs (26 atoms): 268 to 1,546 s each on 8 vCPUs (AMD EPYC, Intel Xeon).", "relaxation of the lowest candidates by B3LYP-D4 in C-PCM water, in PySCF, 4 runs (26 atoms): 107 to 1,630 s each on 8 vCPUs (AMD EPYC, Intel Xeon).", "vibrations by B3LYP-D4 in C-PCM water, in PySCF, 6 runs (18 to 26 atoms): 214 to 1,268 s each on 16 vCPUs (AMD EPYC, Intel Xeon).", "def2-TZVPD single points in PySCF, in four functionals in SMD water, and in ωB97M-V also in C-PCM and a vacuum, 7 runs (26 atoms): 590 to 803 s each on 8 vCPUs (AMD EPYC, Intel Xeon).", "search by a learned potential (OrbMol-v2) plus a model of solvation, 4 runs (8 to 9 atoms): 22 to 279 s each on 4 vCPUs (AMD EPYC).", "relaxation of the lowest candidates by B3LYP-D4 in C-PCM water, in PySCF, 5 runs (8 to 18 atoms): 30 to 246 s each on 4 vCPUs (AMD EPYC).", "vibrations by B3LYP-D4 in C-PCM water, in PySCF, 4 runs (8 to 9 atoms): 50 to 137 s each on 4 vCPUs (AMD EPYC).", "search by a learned potential (OrbMol-v2) plus a model of solvation (18 atoms): 634 s on 16 vCPUs (AMD EPYC).", "def2-TZVPD single points in PySCF, in four functionals in SMD water, and in ωB97M-V also in C-PCM and a vacuum, 5 runs (8 to 18 atoms): 44 to 325 s each on 4 vCPUs (AMD EPYC)."]}